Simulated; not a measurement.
{"formula": "IrPt2Au", "space_group": "R-3m", "property": "Bader charges", "method": {"name": "r²SCAN, with Bader's analysis of the density", "program": "our DFT code", "known_error": "In our tests on over 100 crystals, our DFT code's and VASP's mean charges of an element differed by 0.01 e in the median, and by about 0.3 e at most, in perchlorates, where our DFT code's match a calculation with all the electrons."}, "notes": ["A Bader charge is not an oxidation state: in a salt it's usually smaller, and in an alloy it also counts how the atoms share the space.", "Our own script averages the atoms' charges, and gives any maximum of the density on a bond between two like atoms of a non-metal or metalloid to those atoms.", "Electrons between the atoms, as in an electride, count as an atom's unless the density has a maximum there.", "The values leave out spin–orbit coupling."], "structure": {"cell": {"a": 2.793, "c": 27.58}, "sites": [["Ir", "3a", 0, 0, 0], ["Pt", "6c", 0, 0, 0.2539], ["Au", "3b", 0, 0, 0.5]], "relaxed_in": "r²SCAN", "starting_structure": "a calculated one from the Alexandria database"}, "values": {"mean_charges_e": {"Ir": 0.13, "Pt": -0.07, "Au": 0.0}, "mean_basin_volumes_Å3": {"Ir": 14.7, "Pt": 15.6, "Au": 16.1}}, "ground_state": {"method": "r²SCAN", "program": "our DFT code", "energy_above_hull_meV_per_atom": 84, "magnetic_order": "none"}, "run_times": {"this_property": ["Our DFT code, r²SCAN single point with Bader charges (4 atoms, 3,456 k-points): 32 s on 4 vCPUs (Intel Xeon)."]}}